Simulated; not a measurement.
{"formula": "Fe2O(SO4)2·8H2O", "space_group": "P-1", "property": "effective masses", "method": {"name": "r²SCAN+U+rVV10 without spin–orbit coupling or phonons, as the bare bands' conductivity masses, averaged over each edge's carriers at 300 K", "program": "The DFT code and BoltzTraP2 26.3.1"}, "notes": ["A carrier's mass is the harmonic mean over directions.", "The distance to the next band is the least at one k-point, among the states within 0.1 eV of the edge.", "A density-of-states mass is that of one band with both spins which would hold as many carriers.", "The moments are held in their order, which a real crystal may have lost at 300 K. Another order, even of nearly the same energy, can halve or double a heavy mass.", "Values are capped at 50 mₑ. A heavier mass is only rough, and the interpolation's noise can make it far too light.", "These masses can depend strongly on the U, and with the same U two codes differed by a quarter in one of our tests. Real carriers in such a crystal may hop as small polarons, which are left out.", "Coordinates of k are in the reciprocal axes of the conventional cell.", "The remaining notes are on the crystal's structure and ground state.", "In our tests on oxides, the gap in r²SCAN with a U missed measured ones by 0.5 eV on average, and was about as often too wide as too narrow.", "r²SCAN+U+rVV10 can choose the wrong magnetic order, or give one to a crystal that really has none."], "caution": "Some of these results are doubtful; see the notes after them.", "structure": {"cell": {"a": 7.104, "b": 8.876, "c": 10.861, "alpha": 106.58, "beta": 89.07, "gamma": 91.28}, "sites": [["Fe", "2i", 0.1616, 0.1005, 0.0414], ["Fe", "2i", 0.199, 0.8287, 0.7355], ["H", "2i", 0.0079, 0.2631, 0.9028], ["H", "2i", 0.0761, 0.3063, 0.7227], ["H", "2i", 0.0178, 0.0538, 0.6771], ["H", "2i", 0.1427, 0.3762, 1.0061], ["H", "2i", 0.1433, 0.7058, 0.2678], ["H", "2i", 0.1599, 0.9734, 0.5642], ["H", "2i", 0.2443, 0.5985, -0.027], ["H", "2i", 0.2847, 0.3649, 0.5949], ["H", "2i", 0.2731, 0.1047, 0.433], ["H", "2i", 0.2961, 0.6479, 0.485], ["H", "2i", 0.3245, 0.5652, 0.7642], ["H", "2i", 0.3838, 0.3164, 0.7078], ["H", "2i", 0.3677, 0.5728, 0.0801], ["H", "2i", 0.3971, 0.959, 0.4236], ["H", "2i", 0.4718, 0.702, 0.8302], ["H", "2i", 0.4782, 0.711, 0.5698], ["S", "2i", 0.1927, 0.3717, 0.322], ["S", "2i", 0.4704, 0.9018, 0.1514], ["O", "2i", 0.0159, 0.6459, 0.6767], ["O", "2i", 0.0284, 0.7544, 0.2523], ["O", "2i", 0.0514, 0.2855, 0.9929], ["O", "2i", 0.0799, 0.9433, 0.8867], ["O", "2i", 0.0718, 0.951, 0.6303], ["O", "2i", 0.2452, 0.5364, 0.3382], ["O", "2i", 0.2667, 0.2744, 0.1955], ["O", "2i", 0.2873, 0.3827, 0.6879], ["O", "2i", 0.2746, 0.3149, 0.4243], ["O", "2i", 0.2789, 0.9401, 0.1191], ["O", "2i", 0.2889, 0.5176, 0.0087], ["O", "2i", 0.3127, 0.0324, 0.4795], ["O", "2i", 0.3376, 0.6782, 0.8153], ["O", "2i", 0.3429, 0.7251, 0.5635], ["O", "2i", 0.4157, 0.1474, 0.9684], ["O", "2i", 0.4423, 0.9559, 0.7592], ["O", "2i", 0.4543, 0.7762, 0.2139]], "relaxed_in": "r²SCAN+U+rVV10 (U = 2.5 eV on Fe)", "starting_structure": "a measured one from the Crystallography Open Database"}, "values": {"electron_mass_mₑ": "over 50", "electron_masses_by_direction_mₑ": {"along a": 20, "at 16° from [011]": "over 50", "at 4° from [01−1]": "over 50"}, "electron_density_of_states_mass_mₑ": 14, "effective_density_of_conduction_states_at_300_K_per_cm3": 1.4e+21, "conduction_bottom_at": "near k = (0.33, 0.07, −0.07)", "distance_to_the_next_conduction_band_of_its_spin_eV": 0.0, "distance_to_the_conduction_bottom_of_the_other_spin_eV": 0.08, "hole_mass_mₑ": 29, "hole_masses_by_direction_mₑ": {"at 26° from the normal to the bc plane": 20, "at 19° from [1−1−1]": 25, "at 13° from [01−1]": "over 50"}, "hole_density_of_states_mass_mₑ": 10, "effective_density_of_valence_states_at_300_K_per_cm3": 8.3e+20, "valence_top_at": "zone-boundary point k = (0.5, −0.5, 0)", "distance_to_the_next_valence_band_of_its_spin_eV": 0.0, "distance_to_the_valence_top_of_the_other_spin_eV": 0.05}, "ground_state": {"method": "r²SCAN+U+rVV10", "program": "dft", "energy_above_hull_meV_per_atom": 4, "magnetic_order": "ferrimagnetic"}, "notes_on_the_results": {"notes": ["Electrons, whose edge lies at a point near k = (0.33, 0.07, −0.07): 20.1 mₑ along a, 2900 at 16° from [011] and 5100 at 4° from [01−1], with a harmonic mean of 60. Their density-of-states mass, that of one band with both spins which would hold as many carriers as all their valleys do, is 14.4 mₑ. At the edge's own wavevector, the next band of its spin lies 0.04 eV higher. Among the states within 0.1 eV of the edge, that vertical distance falls to zero. The other spin's edge lies about 0.08 eV higher.", "Holes, whose edge lies at the zone-boundary point k = (0.5, −0.5, 0): 20.4 mₑ at 26° from the normal to the bc plane, 25.2 at 19° from [1−1−1] and 62 at 13° from [01−1], with a harmonic mean of 28.6. Their density-of-states mass, that of one band with both spins which would hold as many carriers as all their valleys do, is 10.3 mₑ. At the edge's own wavevector, the next band of its spin lies 0.06 eV lower. Among the states within 0.1 eV of the edge, that vertical distance falls to zero. The other spin's edge lies about 0.05 eV lower.", "HSE06 puts the valence top at zone-boundary point k = (0, 0.5, 0), so the holes' masses may differ from these.", "The remaining notes are on the crystal's structure and ground state.", "Its opposed Fe moments are equal, as in an antiferromagnet, and it counts as ferrimagnetic only because no symmetry relates their sites."], "on_the_method": {"known_error": "We have no test on magnets or on bands as narrow as its electrons' and holes', whose masses depend strongly on the functional and the U, and whose real carriers often hop as small polarons."}}, "run_times": {"this_property": ["r²SCAN+U+rVV10 single point with band energies, 7 runs (74 atoms, 72 k-points, spin-polarised): from 58 s (bands at 1 k-point) to 3.8 min (bands at 160 k-points) on 16 vCPUs (AMD EPYC), summing to 19 min.", "BoltzTraP2, band interpolation and Boltzmann transport (74 atoms, 34 bands, 167 irreducible k-points): 6 s on 4 vCPUs (AMD EPYC).", "Together these used 5.0 vCPU-hours."]}}